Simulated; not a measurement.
{"formula": "Ti4NbCo", "space_group": "C2/m", "property": "plasma frequency and Fermi velocity", "method": {"name": "r²SCAN", "program": "The DFT code and BoltzTraP2 26.3.1", "known_error": "In our tests on 28 metals, its plasma frequencies missed the measured ones by 13% in the median and were mostly too high, most of all in the magnets Fe and FeSn, at 1.7 and 2.6 times the measured."}, "notes": ["BoltzTraP2 interpolated the bands from 1707 irreducible k-points. The sums over the Fermi surface are at 300 K, without spin–orbit coupling. The plasma frequency is Drude's, unscreened. All electrons are taken to have one mean free path λ, which isn't calculated. Correlations that make electrons heavier are left out.", "These are the figures of the magnetic order that is given, and can change much with that order.", "The remaining notes are on the crystal's structure and ground state.", "r²SCAN puts the magnetic metals Cr, Fe and Co too low in energy beside many of their compounds, so one that has been made can seem unstable, most of all where that element is among its competing phases.", "r²SCAN can give a metal moments that are too large, or that the real one lacks, and can choose the wrong order."], "caution": "The crystal's structure or ground state is in some doubt; see the notes after the results.", "structure": {"cell": {"a": 9.483, "b": 4.365, "c": 5.623, "beta": 124.59}, "sites": [["Ti", "4i", 0.3098, 0, 0.6722], ["Ti", "4i", 0.3482, 0, 0.1943], ["Nb", "2a", 0, 0, 0], ["Co", "2c", 0, 0, 0.5]], "relaxed_in": "r²SCAN", "starting_structure": "a calculated one from the Alexandria database"}, "values": {"plasma_frequency_eV": 3.21, "rms_fermi_velocity_1e5_m_per_s": 2.41, "resistivity_times_mean_free_path_1e-16_ohm_m2": 12.6, "lowest_plasma_frequency_eV": 2.65, "highest_plasma_frequency_eV": 3.74, "resistivity_times_mean_free_path_along_best_axis_1e-16_ohm_m2": 9.27, "resistivity_times_mean_free_path_along_worst_axis_1e-16_ohm_m2": 19.0, "spin_polarisation_of_current_percent": -10}, "ground_state": {"method": "r²SCAN", "program": "dft", "energy_above_hull_meV_per_atom": 92, "magnetic_order": "ferromagnetic", "kind_of_order_is_decided_in_this_method": false}, "notes_on_the_results": {"notes": ["The plasma frequency is 3.74 eV at 4° from c, 3.14 along b and 2.65 at 4° from the normal to the bc plane, with a root mean square of 3.21.", "The resistivity times λ is 9.27 × 10⁻¹⁶ Ω m² at 5° from c, 12.9 along b and 19.0 at 5° from the normal to the bc plane, with a harmonic mean of 12.6.", "The mean plasma frequency is 2.16 eV for the majority spin and 2.37 eV for the minority spin, which add in squares. In these sums the two spins have 0.57 and 0.52 states per eV and atom, with root-mean-square velocities of 2.24 and 2.58 × 10⁵ m/s. With one relaxation time, the current's spin polarisation is 10%, in favour of the minority spin.", "The remaining notes are on the crystal's structure and ground state.", "The magnetic order is undecided, since the lowest states are too close to rank with confidence."]}, "run_times": {"this_property": ["r²SCAN single point with band energies, 6 runs (6 atoms, 1,152 k-points, spin-polarised): from 31 s (bands at 320 k-points) to 53 s (bands at 853 k-points) on 16 vCPUs (Intel Xeon), summing to 4.3 min.", "BoltzTraP2, band interpolation and Boltzmann transport, 3 runs (6 atoms, 14 bands): from 5 s (209 irreducible k-points) to 11 s (1,707 irreducible k-points) on 4 vCPUs (AMD EPYC), summing to 21 s.", "Together these used 70 vCPU-minutes."]}}